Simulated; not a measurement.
{"formula": "KAg2PS4", "space_group": "I-42m", "property": "spin–orbit splittings at the band edges", "method": {"name": "r²SCAN with spin–orbit coupling", "program": "dft", "known_error": "In our tests on 11 semiconductors with no atom heavier than tellurium, r²SCAN's split-off energies were typically 5% under the measured ones (in Carrier and Wei, arXiv:cond-mat/0403409), while its gaps are usually too narrow, and its spin splittings have had only one test against measurement (Sakano et al., arXiv:1205.3005)."}, "notes": ["The bands, and so the gap, were made self-consistent with spin–orbit coupling, with no atom moved.", "Coordinates of k are in the reciprocal axes of the conventional cell.", "The remaining notes are on the crystal's structure and ground state.", "r²SCAN puts Cu's and Ag's filled d levels too high, so such a compound's gap is typically 0.6 to 1.1 eV too narrow, and can close."], "structure": {"cell": {"a": 6.632, "c": 8.247}, "sites": [["K", "2a", 0, 0, 0], ["Ag", "4d", 0, 0.5, 0.25], ["P", "2b", 0, 0, 0.5], ["S", "8i", 0.1813, 0.1813, 0.3601]], "relaxed_in": "r²SCAN", "starting_structure": "a measured one from the Crystallography Open Database"}, "values": {"r²SCAN_gap_without_the_coupling_eV": 1.61, "r²SCAN_gap_with_the_coupling_eV": 1.6, "valence_top_at": "zone-boundary point k = (0, 0, 1)", "conduction_bottom_at": "Γ", "valence_spin_splitting_meV": 0, "valence_spin_splitting_coefficient_α_eV_Å": "under 0.05", "conduction_spin_splitting_meV": 0, "conduction_spin_splitting_coefficient_α_eV_Å": "under 0.05"}, "measured": ["Measured: band gap 2.92 eV (powder, optical absorption edge)."], "ground_state": {"method": "r²SCAN", "program": "dft", "energy_above_hull_meV_per_atom": 0, "magnetic_order": "none"}, "notes_on_the_results": {"notes": ["Without the coupling, neither edge is a threefold level that lies clear of the other bands, so no split-off energy is given.", "Spins at the valence edge: the band's two branches lie within 1 meV of each other. Near the zone-boundary point k = (0, 0, 1) they have no splitting that is linear in k, or one with a coefficient under 0.05 eV Å. The fit gives about 0.042, which is too small to be resolved here.", "Spins at the conduction edge: the band's two branches lie within 1 meV of each other. Near Γ they have no splitting that is linear in k, or one with a coefficient under 0.05 eV Å. The fit gives about 0.029, which is too small to be resolved here."]}, "run_times": {"this_property": ["r²SCAN+SOC single point with band energies (8 atoms, 75 k-points, with a search for the band edges over many further k-points): 27 s on 16 vCPUs (AMD EPYC)."]}}